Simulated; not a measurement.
{"formula": "C17H16N4", "space_group": "Pc", "property": "band gap", "method": {"name": "HSE06, without phonons or spin–orbit coupling, but for the values that name the coupling", "program": "dft", "known_error": ""}, "notes": ["Coordinates of k are in the reciprocal axes of the conventional cell."], "values": {"band_gap_eV": 1.8, "gap_type": "indirect", "valence_top_at": "zone-boundary point k = (0.5, 0.5, 0)", "conduction_bottom_at": "Γ", "least_direct_gap_eV": 1.86, "least_direct_gap_at": "zone-boundary point k = (0, 0.5, 0)", "band_gap_with_spin_orbit_eV": 1.8}, "structure": {"cell": {"a": 6.778, "b": 14.115, "c": 8.426, "beta": 121.77}, "sites": [["C", "2a", 0, 0.0014, 0], ["C", "2a", 0.014, 0.3439, 0.5289], ["C", "2a", 0.0442, 0.1711, 0.535], ["C", "2a", 0.0626, 0.0917, 0.0668], ["C", "2a", 0.1309, 0.0785, 0.6055], ["C", "2a", 0.1912, 0.281, 0.223], ["C", "2a", 0.2149, 0.4132, 0.5944], ["C", "2a", 0.2158, 0.2645, 0.8289], ["C", "2a", 0.2625, 0.1082, 0.2451], ["C", "2a", 0.3204, 0.201, 0.3226], ["C", "2a", 0.3419, 0.061, 0.7764], ["C", "2a", 0.3519, 0.4261, 0.8057], ["C", "2a", 0.4035, 0.0293, 0.3441], ["C", "2a", 0.4243, 0.33, 0.903], ["C", "2a", 0.5118, 0.2153, 0.5037], ["C", "2a", 0.5613, 0.49, 0.8699], ["C", "2a", 0.8632, 0.1744, 0.3416], ["H", "2a", 0.0844, 0.2972, 0.8497], ["H", "2a", 0.1419, 0.4811, 0.5265], ["H", "2a", 0.2591, 0.196, 0.8972], ["H", "2a", 0.235, 0.4596, 0.8422], ["H", "2a", 0.3299, 0.3884, 0.5483], ["H", "2a", 0.4604, 0.1181, 0.8539], ["H", "2a", 0.4994, 0.3384, 0.0531], ["H", "2a", 0.5081, 0.4408, 0.302], ["H", "2a", 0.5576, 0.2977, 0.8844], ["H", "2a", 0.5645, 0.0406, 0.4763], ["H", "2a", 0.6545, 0.5002, 1.0211], ["H", "2a", 0.6834, 0.4579, 0.8379], ["H", "2a", 0.8432, 0.0089, 0.3648], ["H", "2a", 0.8898, 0.3707, 0.5638], ["H", "2a", 0.9248, 0.333, 0.3786], ["H", "2a", 0.955, 0.1506, 0.9837], ["N", "2a", 0.0829, 0.3471, 0.1407], ["N", "2a", 0.0998, 0.253, 0.6259], ["N", "2a", 0.6694, 0.2239, 0.6557], ["N", "2a", 0.7128, 0.1697, 0.1874]], "relaxed_in": "r²SCAN+rVV10", "starting_structure": "a measured one from the Crystallography Open Database"}, "ground_state": {"method": "r²SCAN+rVV10", "program": "dft", "energy_above_hull_meV_per_atom": 239, "band_gap_eV": 1.33, "magnetic_order": "none"}, "notes_on_the_results": {"notes": ["Spin–orbit coupling doesn't change the gap in r²SCAN on this structure, and so is taken not to change HSE06's."]}, "run_times": {"this_property": ["HSE06 single point with band energies (74 atoms, 18 k-points, bands at 6 k-points): 1.7 min on 32 vCPUs (Intel Xeon).", "r²SCAN single point, 2 runs (74 atoms): 9 s (20 k-points) and 21 s (60 k-points) on 16 vCPUs (AMD EPYC).", "r²SCAN single point with band energies, 2 runs (74 atoms, 20 k-points): 34 s (bands at 45 k-points) and 96 s (bands at 81 k-points) on 16 vCPUs.", "r²SCAN+SOC single point with band energies (74 atoms, 20 k-points, with a search for the band edges over many further k-points): 1.9 min on 16 vCPUs (AMD EPYC).", "Together these used 2.1 vCPU-hours.", "Of these, the runs added for a study of the band edges with spin–orbit coupling (methods run: r²SCAN, r²SCAN+SOC) used 72 vCPU-minutes.", "A calculation may also rest on runs that weren't added for it."]}}